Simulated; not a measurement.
{"formula": "K3Dy2BiTe6", "space_group": "C2/m", "property": "band gap", "method": {"name": "HSE06, without phonons or spin–orbit coupling, but for the values that name the coupling", "program": "Our DFT code (and our DFT code for the ground state's spin–orbit coupling)", "known_error": "In our tests on 56 compounds of Tl, Pb or Bi, HSE06 without spin–orbit coupling missed the measured gap by 0.5 eV on average, and was usually too wide."}, "notes": ["HSE06's band edges were sought on its k-mesh, at points where the ground state's bands lie at or near their edges, and where its own levels pointed to a narrower gap. So a place that symmetry doesn't fix is usually taken from those bands, and is only rough.", "Real 4f levels can lie within the gap, and absorb light below it.", "In our tests on 16 gaps under 4 eV, HSE06 with the coupling was 0.2 eV narrower than measured on average, and it can be 1 eV narrower in an ionic crystal.", "Coordinates of k are in the reciprocal axes of the conventional cell.", "The remaining notes are on the crystal's structure and ground state.", "Dy is calculated as trivalent, with its 4f electrons held in the core, so their moment and levels are left out. Its PAW file is pslibrary's, regenerated with an added f projector that was set by agreement with VASP."], "values": {"band_gap_eV": 2.67, "gap_type": "indirect", "valence_top_at": "near k = (0.09, 0, −0.04)", "conduction_bottom_at": "zone-boundary point k = (0, 1, 0)", "least_direct_gap_eV": 2.95, "least_direct_gap_at": "near k = (0.02, 0.4, −0.03)", "band_gap_with_spin_orbit_eV": 1.93, "least_direct_gap_with_spin_orbit_eV": 1.95}, "structure": {"cell": {"a": 7.778, "b": 13.47, "c": 8.502, "beta": 107.75}, "sites": [["K", "2a", 0, 0, 0], ["K", "4g", 0, 0.3356, 0], ["Dy", "4h", 0, 0.167, 0.5], ["Bi", "2d", 0, 0.5, 0.5], ["Te", "4i", 0.2322, 0, 0.7114], ["Te", "8j", 0.2399, 0.331, 0.7124]], "relaxed_in": "r²SCAN+rVV10", "starting_structure": "a calculated one from the Alexandria database"}, "ground_state": {"method": "r²SCAN+rVV10", "program": "Our DFT code, and our DFT code for spin–orbit coupling", "energy_above_hull_meV_per_atom": 3, "band_gap_eV": 2.29, "band_gap_with_spin_orbit_eV": 1.55, "magnetic_order_without_4f_moments": "none"}, "notes_on_the_results": {"notes": ["The gap with spin–orbit coupling is HSE06's, less the 0.74 eV that the coupling takes from the gap in r²SCAN+rVV10 on this structure. That is only an estimate. The least direct gap with it is estimated in the same way. HSE06 itself wasn't run with the coupling, which the build that ran it can't add with 4f electrons in the core.", "The remaining notes are on the crystal's structure and ground state.", "The earlier builds can't add it with PAW files that hold 4f electrons in the core. The two runs' gaps are 1.54 eV with the coupling and 2.28 eV without it, and the gap that is given adds that change to the ground state's own."]}, "run_times": {"this_property": ["Our DFT code, HSE06 single point with band energies (12 atoms, 3×3×3 k-mesh, bands at 9 k-points): 6.3 min on 16 vCPUs (Intel Xeon)."]}}